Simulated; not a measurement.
{"formula": "Mg3AgAu2", "space_group": "P-3m1", "property": "plasma frequency and Fermi velocity", "method": {"name": "r²SCAN", "program": "The DFT code and BoltzTraP2 26.3.1", "known_error": "In our tests on 28 metals, its plasma frequencies missed the measured ones by 13% in the median and were mostly too high, most of all in the magnets Fe and FeSn, at 1.7 and 2.6 times the measured."}, "notes": ["BoltzTraP2 interpolated the bands from 846 irreducible k-points. The sums over the Fermi surface are at 300 K, without spin–orbit coupling. The plasma frequency is Drude's, unscreened. All electrons are taken to have one mean free path λ, which isn't calculated. Correlations that make electrons heavier are left out."], "values": {"plasma_frequency_eV": 7.76, "rms_fermi_velocity_1e5_m_per_s": 12.5, "resistivity_times_mean_free_path_1e-16_ohm_m2": 10.5, "lowest_plasma_frequency_eV": 7.48, "highest_plasma_frequency_eV": 7.9, "resistivity_times_mean_free_path_along_best_axis_1e-16_ohm_m2": 10.1, "resistivity_times_mean_free_path_along_worst_axis_1e-16_ohm_m2": 11.3}, "structure": {"cell": {"a": 4.642, "c": 11.333}, "sites": [["Mg", "2c", 0, 0, 0.2473], ["Mg", "2d", "1/3", "2/3", 0.0789], ["Mg", "2d", "1/3", "2/3", 0.5807], ["Ag", "2d", "1/3", "2/3", 0.3305], ["Au", "1a", 0, 0, 0], ["Au", "1b", 0, 0, 0.5], ["Au", "2d", "1/3", "2/3", 0.8258]], "relaxed_in": "r²SCAN", "starting_structure": "a calculated one from the Alexandria database"}, "ground_state": {"method": "r²SCAN", "program": "dft", "energy_above_hull_meV_per_atom": 0, "magnetic_order": "none"}, "notes_on_the_results": {"notes": ["The plasma frequency is 7.90 eV in the ab plane and 7.48 along c, with a root mean square of 7.76. On their own k-mesh, these sums have 0.26 states per eV and atom at the Fermi level.", "The resistivity times λ is 10.1 × 10⁻¹⁶ Ω m² in the ab plane and 11.3 along c, with a harmonic mean of 10.5."]}, "run_times": {"this_property": ["r²SCAN single point with band energies (12 atoms, 243 k-points, bands at 50 k-points): 21 s on 4 vCPUs (AMD EPYC).", "r²SCAN single point with band energies, 6 runs (12 atoms, 243 k-points): from 11 s (bands at 303 k-points) to 22 s (bands at 846 k-points) on 16 vCPUs (AMD EPYC), summing to 91 s.", "BoltzTraP2, band interpolation and Boltzmann transport, 4 runs (12 atoms): from 18 s (7 bands, 119 irreducible k-points) to 25 s (8 bands, 846 irreducible k-points) on 4 vCPUs (AMD EPYC), summing to 84 s.", "Together these used 31 vCPU-minutes."]}}